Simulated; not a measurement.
{"material": "HfO2 with Nb on 6.25% of the cation sites and N on 3.12% of the anion sites, stress-free", "wanted": "its permittivity, stiffness and piezoelectric constants", "series": ["Fluorite oxides with 2 Nb on cation sites and 2 N on anion sites, in a cell of 32 formula units, stress-free: the host changes", "HfO2 with n Nb on cation sites and n N on anion sites, in a cell of 32 formula units, stress-free: the number n changes", "HfO2 with 2 X on cation sites and 2 N on anion sites, in a cell of 32 formula units, stress-free: the element X changes"], "method": "Plane-wave PAW DFT in our DFT code, at 0 K, in a neutral periodic cell of 32 formula units, Hf30Nb2O62N2, with a smooth cutoff centred at 570 eV (510 in HSE06). Structures were searched with the learned potential PET-MAD, and relaxed on the forces of r²SCAN+rVV10. The cations are in one fixed quasi-random arrangement. Vacancies and guest anions are on the lowest sites that a search of each stress-free phase found. The search for the tetragonal phase leans against forms in which Hf and Zr lose their eighth bond, so such a form can lie lower. The cell's edges are relaxed and its angles held, but for the monoclinic one. Values in r²SCAN, PBEsol, LDA and HSE06 are each relaxed again in that functional, on its own lattice. Gaps are between the last filled and the first empty level on four k-points that include Γ, after a search for lower electronic states. Optical permittivities and Born charges are by perturbation theory, on k-points that our DFT code refines. The ions' harmonic response, the stiffness and the Berry phases are by finite differences on the k-point (¼, ¼, ¼), and in HSE06 on those four points.", "definitions": "Permittivities are relative and at fixed strain, stiffnesses are at fixed field, and piezoelectric constants are the proper ones. All are those of one domain, with no part from moving walls, hopping defects or a change of phase. Axes 1, 2 and 3 are x, y and z, which lie along or near each cell's a, b and c. In the polar phase a is the long axis, and c points along the polarisation as counted from the fluorite structure. The tetragonal phase has a cell like the fluorite's, and its fourfold axis is that of its largest shift, which is usually a. d33f is along c, with the plane across it clamped. A mean is a third of the trace. The effective polar frequency is that at which one vibration with all the Born charges' strength would give the ions' part of the permittivity. The shifts are means along axis 3, for a field or a strain along it, and linearity is tested only there. Coordinations are Hoppe's effective ones.", "known_errors": ["Mean errors of r²SCAN+rVV10 against measurements at room temperature, with marks that were set beforehand: monoclinic and polar fluorites' static permittivity, 17% on 4 values (mark 25%); bulk yttria-stabilised zirconia's static permittivity, 21% on 4 values (mark 20%) and 44% on 1 change with doping, which misses; doped tetragonal and cubic films' static permittivity, 41% on 6 values (mark 25%), which misses; yttria-stabilised zirconia's optical permittivity, 9% on 1 value (mark 10%).", "For HfO2 and its alloys alone, the sizes were off by these amounts: static permittivity −31 to +145% (8 values).", "For ZrO2 and its alloys alone, the sizes were off by these amounts: static permittivity −11 to +27% (6 values); optical permittivity +9% (1 value).", "Laboratories differ by up to about half on these permittivities. Stiffnesses, piezoelectric constants, strained films and uncompensated vacancies weren't checked against measurements.", "Against denser k-meshes, in one or two doped cells, the semilocal permittivities, stiffnesses and e33 moved by 0.2% at most, and the shears' e by under 2%, but the one k-point splits tetragonal HfO2's two equal principal values by up to 6%.", "In 16 polar cells VASP, along our DFT code's patterns of shifts, differed on average by 2.9% in the ions' part of ε33, 3.7% in e33 and 0.6% in C33.", "In 3 doped hafnias, the standard deviation between two or three quasi-random arrangements was 0 to 2% in the monoclinic phase's mean static permittivity, 1 to 5% in the polar one's, 18 to 39% in the tetragonal one's and 7 to 43% in e33.", "In 5 doped zirconias, the standard deviation between two or three quasi-random arrangements was 0 to 1% in the monoclinic phase's mean static permittivity, 1 to 10% in the polar one's, 2 to 7% in the tetragonal one's and 3 to 32% in e33."], "doubts": ["Some of these results are doubtful; see the notes after them."], "phases": {"polar orthorhombic (Pca2₁)": {"mean_static_permittivity": {"r²SCAN+rVV10": 22.3, "r²SCAN": 23.1, "PBEsol": 23.6, "LDA": 22.3, "HSE06": 22.3}, "static_permittivity_11_22_33": {"r²SCAN+rVV10": [19.3, 24.2, 23.4], "r²SCAN": [19.7, 25.2, 24.3], "PBEsol": [20.6, 26.1, 24.2], "LDA": [19.7, 24.7, 22.6], "HSE06": [18.9, 24.1, 23.8]}, "mean_optical_permittivity": {"r²SCAN+rVV10": 4.95, "r²SCAN": 4.92, "PBEsol": 5.38, "LDA": 5.4, "HSE06": 4.6}, "e33_C_per_m2": {"r²SCAN+rVV10": -1.39, "r²SCAN": -1.3, "PBEsol": -1.32, "LDA": -1.42, "HSE06": -1.36}, "e31_C_per_m2": {"r²SCAN+rVV10": -1.92, "r²SCAN": -2.26, "PBEsol": -1.84, "LDA": -1.49, "HSE06": -2.33}, "e32_C_per_m2": {"r²SCAN+rVV10": -1.66, "r²SCAN": -1.7, "PBEsol": -1.59, "LDA": -1.5, "HSE06": -1.68}, "e15_C_per_m2": {"r²SCAN+rVV10": -0.32, "r²SCAN": -0.4, "PBEsol": -0.32, "LDA": -0.24, "HSE06": -0.42}, "e24_C_per_m2": {"r²SCAN+rVV10": 0.72, "r²SCAN": 0.72, "PBEsol": 0.77, "LDA": 0.78, "HSE06": 0.63}, "d33_pm_per_V": {"r²SCAN+rVV10": -1.7, "r²SCAN": -1.2, "PBEsol": -1.6, "LDA": -2.1, "HSE06": -1.4}, "d31_pm_per_V": {"r²SCAN+rVV10": -3.5, "r²SCAN": -5.0, "PBEsol": -3.5, "LDA": -2.0, "HSE06": -5.4}, "d32_pm_per_V": {"r²SCAN+rVV10": -2.2, "r²SCAN": -2.1, "PBEsol": -2.2, "LDA": -2.0, "HSE06": -1.9}, "d15_pm_per_V": {"r²SCAN+rVV10": -3.3, "r²SCAN": -4.4, "PBEsol": -3.5, "LDA": -2.3, "HSE06": -4.7}, "d24_pm_per_V": {"r²SCAN+rVV10": 7.4, "r²SCAN": 7.5, "PBEsol": 8.5, "LDA": 8.2, "HSE06": 6.4}, "d33f_pm_per_V": {"r²SCAN+rVV10": -3.38, "r²SCAN": -3.15, "PBEsol": -3.34, "LDA": -3.47, "HSE06": -3.24}, "C11_C22_C33_GPa": {"r²SCAN+rVV10": [398, 416, 413], "r²SCAN": [370, 413, 414], "PBEsol": [383, 397, 394], "LDA": [426, 418, 410], "HSE06": [361, 420, 419]}, "C23_C13_C12_GPa": {"r²SCAN+rVV10": [135, 116, 149], "r²SCAN": [133, 105, 136], "PBEsol": [132, 116, 146], "LDA": [142, 134, 168], "HSE06": [133, 100, 132]}, "C44_C55_C66_GPa": {"r²SCAN+rVV10": [98, 97, 138], "r²SCAN": [96, 90, 132], "PBEsol": [90, 91, 130], "LDA": [95, 100, 142], "HSE06": [98, 88, 131]}, "Hill_bulk_and_shear_moduli_GPa": {"r²SCAN+rVV10": [225, 120], "r²SCAN": [216, 116], "PBEsol": [218, 112], "LDA": [238, 120], "HSE06": [214, 117]}, "gap_eV": {"r²SCAN+rVV10": 3.56, "r²SCAN": 3.58, "PBEsol": 3.16, "LDA": 3.14, "HSE06": 4.67}, "lattice_constants_A": {"r²SCAN+rVV10": [5.232, 5.009, 5.043], "r²SCAN": [5.249, 5.021, 5.058], "PBEsol": [5.228, 5.008, 5.04], "LDA": [5.18, 4.968, 4.996], "HSE06": [5.247, 5.024, 5.058]}, "what_explains_them_in_r²SCAN+rVV10": {"volume_per_cation_site_A3": 33.04, "density_g_per_cm3": 10.305, "by_element": {"Nb": {"coordination": 6.2, "bond_A": 2.053, "bader_charge_e": 2.78, "mean_born_charge_e": 6.0, "shift_against_O_pm_per_MV_per_cm": 0.93, "shift_against_O_pm_per_percent_of_strain": -1.09}, "Hf": {"coordination": 6.8, "bond_A": 2.132, "bader_charge_e": 2.73, "mean_born_charge_e": 5.24, "shift_against_O_pm_per_MV_per_cm": 0.72, "shift_against_O_pm_per_percent_of_strain": -1.02}, "O": {"coordination": 3.4, "bond_A": 2.127, "bader_charge_e": -1.36, "mean_born_charge_e": -2.63}, "N": {"coordination": 3.4, "bond_A": 2.08, "bader_charge_e": -1.59, "mean_born_charge_e": -3.18, "shift_against_O_pm_per_MV_per_cm": 0.32, "shift_against_O_pm_per_percent_of_strain": -0.51}}, "largest_shear_stress_that_the_held_shape_leaves_GPa": 0.4, "anions'_mean_polar_shift_A": 0.282, "vacancies'_and_guest_anions'_sites": [{"what": "N", "bonded_sites": ["Hf", "Hf", "Hf", "Nb"], "nearest_dopant_A": 2.1}, {"what": "N", "bonded_sites": ["Hf", "Hf", "Hf", "Nb"], "nearest_dopant_A": 2.1}], "effective_polar_frequency_per_cm": 311, "ions'_part_of_the_permittivity_33": {"linear": 18.5, "between fields of ±1 MV/cm": 18.5}, "with_the_ions_clamped": {"e33_C_per_m2": 0.63, "C33_GPa": 459}, "ions'_part_of_e33_C_per_m2": {"linear": -2.02, "between strains of ±0.5%": -2.02}}}, "tetragonal (P4₂/nmc)": {"mean_static_permittivity": {"r²SCAN+rVV10": 72.2, "r²SCAN": 33.8, "PBEsol": 33.3, "LDA": 55.7, "HSE06": 28.6}, "static_permittivity's_principal_values": {"r²SCAN+rVV10": [18.1, 93.6, 105.1], "r²SCAN": [18.8, 35.0, 47.6], "PBEsol": [20.4, 32.4, 47.1], "LDA": [18.9, 72.8, 75.3], "HSE06": [17.4, 26.6, 41.8]}, "mean_optical_permittivity": {"r²SCAN+rVV10": 4.93, "r²SCAN": 4.87, "PBEsol": 5.33, "LDA": 5.44, "HSE06": 4.53}, "gap_eV": {"r²SCAN+rVV10": 3.85, "r²SCAN": 3.81, "PBEsol": 3.39, "LDA": 3.32, "HSE06": 4.94}, "lattice_constants_A": {"r²SCAN+rVV10": [5.189, 5.053, 5.049], "r²SCAN": [5.212, 5.088, 5.062], "PBEsol": [5.176, 5.08, 5.049], "LDA": [5.104, 5.0, 5.004], "HSE06": [5.231, 5.089, 5.067]}, "share_of_Hf_and_Zr_with_eight_bonds_of_those_that_vacancies_allow": {"r²SCAN+rVV10": 0.9, "r²SCAN": 0.3, "PBEsol": 0.3, "LDA": 1.0, "HSE06": 0.47}, "no_value": {"r²SCAN+rVV10": "It's unstable against some strain, so nothing that rests on its stiffness is given."}, "what_explains_them_in_r²SCAN+rVV10": {"volume_per_cation_site_A3": 33.1, "density_g_per_cm3": 10.284, "by_element": {"Nb": {"coordination": 4.6, "bond_A": 1.957, "bader_charge_e": 2.72, "mean_born_charge_e": 5.72, "shift_against_O_pm_per_MV_per_cm": 5.69}, "Hf": {"coordination": 6.5, "bond_A": 2.132, "bader_charge_e": 2.73, "mean_born_charge_e": 5.3, "shift_against_O_pm_per_MV_per_cm": 4.73}, "O": {"coordination": 3.2, "bond_A": 2.124, "bader_charge_e": -1.36, "mean_born_charge_e": -2.65}, "N": {"coordination": 2.5, "bond_A": 2.012, "bader_charge_e": -1.57, "mean_born_charge_e": -3.06, "shift_against_O_pm_per_MV_per_cm": 3.96}}, "largest_shear_stress_that_the_held_shape_leaves_GPa": 0.5, "anions'_mean_tetragonal_shift_along_a_b_c_A": [0.29, 0.0, 0.03], "vacancies'_and_guest_anions'_sites": [{"what": "N", "bonded_sites": ["Hf", "Hf", "Hf", "Nb"], "nearest_dopant_A": 2.1}, {"what": "N", "bonded_sites": ["Hf", "Hf", "Hf", "Nb"], "nearest_dopant_A": 2.1}], "effective_polar_frequency_per_cm": 157, "ions'_part_of_the_permittivity_33": {"linear": 97.1, "between fields of ±1 MV/cm": 112.1}}}, "monoclinic (P2₁/c)": {"mean_static_permittivity": {"r²SCAN+rVV10": 18.3, "r²SCAN": 18.7, "PBEsol": 19.2, "LDA": 18.4, "HSE06": 18.0}, "static_permittivity's_principal_values": {"r²SCAN+rVV10": [14.6, 19.5, 20.8], "r²SCAN": [14.9, 19.9, 21.2], "PBEsol": [15.4, 20.4, 22.0], "LDA": [14.7, 19.5, 21.0], "HSE06": [14.6, 19.1, 20.3]}, "mean_optical_permittivity": {"r²SCAN+rVV10": 4.8, "r²SCAN": 4.76, "PBEsol": 5.2, "LDA": 5.22, "HSE06": 4.45}, "Hill_bulk_and_shear_moduli_GPa": {"r²SCAN+rVV10": [201, 104]}, "gap_eV": {"r²SCAN+rVV10": 3.54, "r²SCAN": 3.56, "PBEsol": 3.14, "LDA": 3.14, "HSE06": 4.61}, "lattice_constants_A": {"r²SCAN+rVV10": [5.267, 5.084, 5.172], "r²SCAN": [5.298, 5.106, 5.171], "PBEsol": [5.273, 5.088, 5.166], "LDA": [5.22, 5.043, 5.13], "HSE06": [5.302, 5.116, 5.163]}, "what_explains_them_in_r²SCAN+rVV10": {"angles_deg": [90.0, 90.0, 99.4], "volume_per_cation_site_A3": 34.17, "density_g_per_cm3": 9.964, "by_element": {"Nb": {"coordination": 6.3, "bond_A": 2.054, "bader_charge_e": 2.77, "mean_born_charge_e": 5.86, "shift_against_O_pm_per_MV_per_cm": 0.63}, "Hf": {"coordination": 6.7, "bond_A": 2.126, "bader_charge_e": 2.72, "mean_born_charge_e": 5.18, "shift_against_O_pm_per_MV_per_cm": 0.51}, "O": {"coordination": 3.4, "bond_A": 2.123, "bader_charge_e": -1.35, "mean_born_charge_e": -2.6}, "N": {"coordination": 3.5, "bond_A": 2.103, "bader_charge_e": -1.62, "mean_born_charge_e": -3.15, "shift_against_O_pm_per_MV_per_cm": 0.04}}, "vacancies'_and_guest_anions'_sites": [{"what": "N", "bonded_sites": ["Hf", "Hf", "Hf", "Nb"], "nearest_dopant_A": 2.1}, {"what": "N", "bonded_sites": ["Hf", "Hf", "Hf", "Nb"], "nearest_dopant_A": 2.1}], "effective_polar_frequency_per_cm": 347, "ions'_part_of_the_permittivity_33": {"linear": 14.6, "between fields of ±1 MV/cm": 14.6}}}}, "changes": {"from": "HfO2, stress-free", "the polar phase's mean static permittivity": {"r²SCAN+rVV10": 1.4, "r²SCAN": 1.5, "PBEsol": 1.3, "LDA": 1.2, "HSE06": 1.5, "methods_agree_on_the_sign": "yes"}, "the polar phase's e33, in C/m²": {"r²SCAN+rVV10": 0.01, "r²SCAN": -0.03, "PBEsol": 0.02, "LDA": 0.05, "HSE06": -0.06, "methods_agree_on_the_sign": "no"}, "the polar phase's d33 with its plane clamped, in pm/V": {"r²SCAN+rVV10": 0.04, "r²SCAN": -0.05, "PBEsol": 0.08, "LDA": 0.17, "HSE06": -0.13, "methods_agree_on_the_sign": "no"}, "the tetragonal phase's mean static permittivity": {"r²SCAN+rVV10": -7.4, "r²SCAN": -88.3, "PBEsol": -52.1, "LDA": -0.5, "HSE06": -52.7, "methods_agree_on_the_sign": "yes"}, "the monoclinic phase's mean static permittivity": {"r²SCAN+rVV10": 1.0, "r²SCAN": 1.1, "PBEsol": 1.0, "LDA": 0.9, "HSE06": 1.0, "methods_agree_on_the_sign": "yes"}}, "r²SCAN+rVV10_structure_of_the_polar_phase": {"cell_A": [[10.464, 0.0, 0.0], [0.0, 10.017, 0.0], [0.0, 0.0, 10.085]], "fractional_positions": {"Nb": "0.9910 0.9847 0.9966; 0.7587 0.4853 0.7460", "Hf": "0.9839 0.9917 0.5002; 0.0152 0.7600 0.7510; 0.0177 0.7582 0.2526; 0.9825 0.4936 0.9975; 0.9849 0.4932 0.5012; 0.0163 0.2582 0.7490; 0.0155 0.2593 0.2506; 0.7654 0.9927 0.7506; 0.7673 0.9939 0.2481; 0.7343 0.7577 0.9998; 0.7338 0.7598 0.4997; 0.7664 0.4909 0.2505; 0.7331 0.2565 0.0016; 0.7337 0.2615 0.5020; 0.4842 0.9904 0.9983; 0.4843 0.9918 0.5006; 0.5139 0.7574 0.7475; 0.5168 0.7585 0.2505; 0.4825 0.4916 0.0019; 0.4848 0.4908 0.5014; 0.5173 0.2616 0.7502; 0.5165 0.2592 0.2510; 0.2649 0.9908 0.7516; 0.2679 0.9916 0.2517; 0.2316 0.7614 0.0002; 0.2344 0.7593 0.5011; 0.2657 0.4916 0.7502; 0.2660 0.4908 0.2487; 0.2351 0.2571 0.9979; 0.2343 0.2589 0.5001", "O": "0.8636 0.8569 0.8748; 0.8829 0.8566 0.6245; 0.8672 0.8552 0.3727; 0.8900 0.8566 0.1199; 0.9331 0.5896 0.8195; 0.8163 0.5914 0.5744; 0.9331 0.5899 0.3216; 0.8164 0.5903 0.0713; 0.8589 0.3587 0.8698; 0.8851 0.3589 0.6257; 0.8681 0.3547 0.3746; 0.8842 0.3533 0.1218; 0.9332 0.0920 0.8258; 0.8182 0.0927 0.5737; 0.9343 0.0897 0.3197; 0.8162 0.0866 0.0668; 0.6157 0.8883 0.8739; 0.6337 0.8960 0.6253; 0.6177 0.8962 0.3744; 0.6362 0.8930 0.1241; 0.6864 0.6510 0.8142; 0.5640 0.6655 0.5637; 0.6847 0.6605 0.3186; 0.5665 0.6608 0.0671; 0.6167 0.3951 0.8796; 0.6173 0.3954 0.3750; 0.6333 0.3944 0.1265; 0.6812 0.1581 0.8228; 0.5666 0.1612 0.5691; 0.6848 0.1612 0.3186; 0.5658 0.1592 0.0706; 0.3668 0.8530 0.8748; 0.3828 0.8555 0.6258; 0.3682 0.8540 0.3754; 0.3840 0.8553 0.1251; 0.4351 0.5881 0.8185; 0.3170 0.5899 0.5707; 0.4345 0.5880 0.3161; 0.3146 0.5883 0.0676; 0.3662 0.3554 0.8757; 0.3819 0.3537 0.6251; 0.3670 0.3552 0.3751; 0.3832 0.3534 0.1250; 0.4341 0.0886 0.8190; 0.3152 0.0882 0.5663; 0.4346 0.0894 0.3194; 0.3155 0.0880 0.0683; 0.1332 0.8958 0.6247; 0.1180 0.8955 0.3767; 0.1328 0.8950 0.1299; 0.1831 0.6601 0.8197; 0.0667 0.6621 0.5684; 0.1846 0.6604 0.3201; 0.0673 0.6571 0.0735; 0.1138 0.3935 0.8750; 0.1335 0.3962 0.6245; 0.1165 0.3956 0.3745; 0.1334 0.3882 0.1238; 0.1859 0.1648 0.8140; 0.0654 0.1620 0.5684; 0.1836 0.1615 0.3166; 0.0635 0.1497 0.0641", "N": "0.6379 0.4012 0.6304; 0.1107 0.9004 0.8803"}}, "notes_on_the_results": {"doubts": ["In r²SCAN, PBEsol and HSE06 the tetragonal cell has distorted with the cell's own period, and only 30 to 47% of the Hf and Zr that could have eight bonds keep them. That can halve its permittivity. The other methods are in a less distorted form.", "In r²SCAN+rVV10 the tetragonal cell would deform if it were wholly free, so its permittivity is only that of a held cell. The other methods weren't tested for that.", "The methods disagree widely on the tetragonal phase's mean static permittivity: from 28.6 to 72.2."]}, "run_times": ["one phase's search with PET-MAD, and its r²SCAN+rVV10 relaxations in our DFT code, 6 runs (96 atoms): 658 to 2,365 s each on 8 vCPUs (AMD EPYC).", "r²SCAN+rVV10 relaxations and responses to fields and strains, for 3 phases, in our DFT code (96 atoms): 4,117 s on 16 vCPUs (AMD EPYC).", "the phases relaxed again in r²SCAN, in our DFT code, with steps from PET-MAD (96 atoms): 398 s on 8 vCPUs (Intel Xeon).", "r²SCAN relaxations and responses to fields and strains, for 3 phases, in our DFT code (96 atoms): 1,957 s on 16 vCPUs (AMD EPYC).", "the phases relaxed again in PBEsol, in our DFT code, with steps from PET-MAD (96 atoms): 400 s on 8 vCPUs (Intel Xeon).", "PBEsol relaxations and responses to fields and strains, for 3 phases, in our DFT code (96 atoms): 2,205 s on 16 vCPUs (Intel Xeon).", "the phases relaxed again in LDA, in our DFT code, with steps from PET-MAD (96 atoms): 333 s on 8 vCPUs (Intel Xeon).", "LDA relaxations and responses to fields and strains, for 3 phases, in our DFT code (96 atoms): 1,442 s on 16 vCPUs (AMD EPYC).", "HSE06 relaxations and responses to fields and strains, for 3 phases, in our DFT code (96 atoms): 533 s on one H100."]}